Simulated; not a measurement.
{"film": "amorphous InGaZnO₄ of low density (5.53 g/cm³)", "defect": "two H in an oxygen vacancy", "method": "Plane-wave PAW DFT in VASP 6.6.1, with the potentials In_d, Ga_d_GW, Zn, O and H, at 450 eV, in a periodic amorphous cell of about 72 metal atoms, made self-consistent at the one k-point (¼, ¼, ¼). Each run begins with a rough one in PBEsol, which in a charged cell gives a BRMIX warning, as it starts from neutral atoms. Every run is a single point at a structure that r²SCAN relaxed in our DFT code, in a cell that a learned potential had quenched. A defect's structure is a minimum from a search about one site. It needn't be the lowest there, nor its charge the stable one. The cell has one defect for about 100 O, and a uniform background cancels any charge. Its O are matched to the perfect film's by the least movement, which also names any vacant site, and a distance from the defect is from the nearest of that site and its H. r²SCAN and LAK are meta-GGAs, and HSE06 is a screened hybrid. A shift is a core electron's binding energy, as XPS sees it, less its element's mean in the perfect cell. An initial-state shift has no hole, and is that of the depth of r²SCAN's 1s level, for the metals too. A shift with the hole comes from the cost in total energy of taking an electron from one atom's O 1s, In 3d, Ga 2p or Zn 2p shell and out of the cell, while the valence electrons relax, without spin, and the atoms and the other core electrons are held. That cost less the 1s level's depth is set against its mean over eight O, or two atoms of that metal, drawn at random from the perfect cell, and the difference is added to the initial-state shift. A defect's cell is aligned with the perfect one on the levels of the half of the atoms that lie furthest from the defect. The atoms described are any hydroxyl's O, the nearest metal to any H on metal and, where electrons are trapped, the nearby metal or pair of metals whose spheres gain most s electrons in r²SCAN. Beside an H, those must also match the metals that hold the electrons in our DFT code. If that leaves no O or no metal, the most changed one is added, which is that within 4 Å whose 1s level the defect moves most, up or down. In, Ga and Zn count as bonded to O within 2.65, 2.35 and 2.5 Å, and to H within 2.45, 2.2 and 2.25, and H to O within 1.3.", "film's_making": "The film is modelled by 8 cubic, periodic and stoichiometric cells of 168 atoms, with no surface and no hydrogen of their own. A learned potential cooled each from a melt, at 10 K/ps from 1,900 to 700 K, in a swollen box that it then released, which left it less dense, with wider voids. r²SCAN relaxed the cells to zero pressure, though a cube keeps a shear stress of about 1 GPa, and aged them: it put a vacancy (neutral, and +2) or a proton at each O, or a hydride beside each metal atom, relaxed, undid that and relaxed again, and kept any form that was over 0.04 eV lower with no O–O or metal–metal bond. A wider search can still find lower ones. A sputtered or ALD film isn't made so, and its structure may differ.", "known_errors": "An initial-state shift can have the wrong sign beside a defect: in our first 450 or so defects, r²SCAN's hole added 0.4 to 1.0 eV at a hydroxyl, and took 0.3 to 1.0 eV from a metal with trapped electrons, 0.2 ± 0.1 from a hydride's metal and 0.1 ± 0.2 from an O beside a vacancy. Beside a charged defect that was alone, with no free carriers, the shifts would be roughly 0.2 eV higher for each positive charge and lower for each negative one, which can be 100% of them, and that isn't added. The few drawn atoms leave the zero of the shifts with a hole unsure by about 0.04 eV, or 8% of a shift of 0.5 eV. In five defects' cells, a cutoff of 600 eV or four k-points moved r²SCAN's shifts by at most 0.01 eV, or 2% of their mean size. Between gases, such shifts were within about 5% of those of PySCF with all electrons, though each metal had only two or three gases. No larger cell was tried, and no second code has repeated a film.", "lab_check": "Against hydroxyls' measured O 1s shifts in eight crystalline hydroxides and oxyhydroxides, r²SCAN's were 14% (0.16 eV) off on average, mostly too small, which passes our bar of 25%. LAK's and HSE06's were 12% off. In amorphous InGaZnO₄, ZnGa₂O₄ and ZnAl₂O₄, seven separations of O 1s from a metal's line, less the same in that metal's own oxide, were 92% (0.23 eV) off in r²SCAN, which misses that bar, though the sources themselves scatter by 0.1 to 0.3 eV. The shifts of metal–metal bonds in GaSe and InSe had the right sign and were 33% too small, but are too few for a test. No shift at a vacancy or a hydride was checked.", "series": "XPS shifts: pairs of H in oxygen vacancies in amorphous InGaZnO₄ of low density (5.53 g/cm³)", "cell": {"name": "cell 6, site 156", "atoms_with_no_defect": "In24 Ga24 Zn24 O96", "side_Å": 13.27, "film's_density_g/cm³": 5.53}, "charge": "0", "hydrogen_is": "two H on metals", "metals_about_the_vacant_site_in_the_perfect_film": "In4", "atoms_within_4_Å_of_the_defect_or_described_below,_by_their_numbers_in_this_cell,_xyz_in_Å": "the vacant site: 0.07 0.08 -0.61; H 167: 0.00 0.00 0.00; H 168: 1.36 -0.78 -2.03; In 23: 1.18 1.03 -2.13; Zn 61: 2.56 -2.11 -1.66; In 19: 0.68 1.23 1.25; O 131: -0.96 1.15 -1.80; In 22: -0.42 -1.76 0.64; In 5: -2.27 0.88 -0.24; O 117: 1.00 -0.81 2.10; O 73: 2.23 -2.36 -3.72; O 101: 1.95 1.81 -0.33; O 107: -2.32 -0.92 0.71; O 113: 3.36 0.86 -2.72; O 142: -1.23 2.23 0.94; O 94: 1.68 -2.50 0.05; Zn 53: 3.29 -0.64 -4.05; O 133: -0.75 -3.00 -1.02; Ga 33: 2.59 -1.53 1.35; O 137: 3.73 -0.49 0.42; O 95: -0.35 -1.14 -5.01; O 89: 4.53 -2.19 -1.62; O 85: 0.60 2.10 -3.93; Zn 56: 4.15 1.05 -0.80; Zn 58: -1.35 2.08 -3.37; In 3: 0.50 -3.03 -4.92; Zn 67: 0.94 -4.28 -0.67; O 143: 2.39 0.06 -5.62; O 158: 1.14 2.27 2.91; O 82: 2.37 -4.51 -1.99; Ga 47: -1.89 -2.97 -2.46; In 10: 0.39 0.75 -5.56", "about_this_form": ["This form is a minimum in r²SCAN, but not in HSE06. Relaxing it in HSE06 in our DFT code led to another structure, with a move of 0.6 Å and a formation energy about 0.1 eV lower. All values here, HSE06's included, are at r²SCAN's structure.", "The perfect film here is a lower form of the cell, to which the search for this defect led, though the drawn atoms are the first form's."], "atoms": [{"line": "O 1s of atom 137", "is": "the most changed O within 4 Å", "neighbours_(and_how_many_O_each_metal_has)": "Ga at 1.80 Å (4 O), Ga at 1.90 Å (4 O), Zn at 2.01 Å (5 O)", "from_the_defect_Å": 3.42, "in_the_perfect_film": "Ga at 1.83 Å (4 O), Zn at 1.91 Å (4 O), Ga at 1.92 Å (4 O)", "moved_from_there_Å": 0.25, "initial-state_shift_in_r²SCAN_eV": -0.16, "of_which_the_change_from_the_perfect_film_eV": -0.45, "shift_with_the_hole_eV": {"r²SCAN": -0.08, "LAK": -0.05, "HSE06": -0.08}}, {"line": "In 3d of atom 19", "is": "the nearest metal to an H on metal", "neighbours": "O at 2.02, 2.10, 2.18 and 2.23 Å; H at 1.88 Å; nearest metal In at 3.24 Å", "from_the_defect_Å": 1.88, "in_the_perfect_film": "O at 2.04, 2.10, 2.12, 2.14 and 2.28 Å; nearest metal In at 3.18 Å", "moved_from_there_Å": 0.06, "initial-state_shift_in_r²SCAN_eV": 0.32, "of_which_the_change_from_the_perfect_film_eV": 0.3, "shift_with_the_hole_eV": {"r²SCAN": 0.19, "LAK": 0.17, "HSE06": 0.2}}, {"line": "In 3d of atom 23", "is": "the nearest metal to an H on metal", "neighbours": "O at 2.11, 2.17, 2.18 and 2.27 Å; H at 1.81 Å; nearest metal Zn at 3.00 Å", "from_the_defect_Å": 1.81, "in_the_perfect_film": "O at 2.14, 2.15, 2.16, 2.23, 2.25 and 2.61 Å; nearest metal Zn at 2.95 Å", "moved_from_there_Å": 0.51, "initial-state_shift_in_r²SCAN_eV": 0.29, "of_which_the_change_from_the_perfect_film_eV": -0.1, "shift_with_the_hole_eV": {"r²SCAN": 0.07, "LAK": 0.09, "HSE06": 0.06}}], "other_atoms_within_4_Å": {"columns": "the atom (and its neighbours), its distance from the defect in Å, its initial-state shift in r²SCAN, and the change in that from the perfect film, in eV", "rows": ["Zn 61 (4 O and 1 H, was 4 O) 1.83 0.73 0.13", "O 131 (In2Zn) 1.90 -0.40 0.00", "In 22 (5 O and 1 H, was 6 O) 1.92 -0.12 0.37", "In 5 (4 O and 1 H, was 5 O) 2.45 0.14 0.34", "O 117 (In2GaZn) 2.46 0.28 -0.22", "O 73 (InGaZn2) 2.47 0.33 -0.07", "O 101 (In3Zn) 2.57 0.03 -0.06", "O 107 (In2Zn) 2.59 -0.49 0.28", "O 113 (In2Zn2) 2.67 0.18 -0.24", "O 142 (In2Ga) 2.72 0.21 0.40", "O 94 (InGaZn2) 2.72 0.02 -0.08", "Zn 53 (4 O) 2.80 0.14 0.12", "O 133 (InGaZn2) 3.21 -0.15 0.13", "Ga 33 (4 O) 3.30 0.04 -0.17", "O 95 (In2Ga) 3.45 0.22 -0.07", "O 89 (InGaZn) 3.50 -0.14 -0.11", "O 85 (In3Zn) 3.53 0.29 -0.01", "Zn 56 (5 O, was 4 O) 3.56 0.09 -0.31", "Zn 58 (4 O) 3.69 -0.16 -0.08", "In 3 (5 O) 3.76 0.12 -0.13", "Zn 67 (5 O) 3.78 -0.02 -0.05", "O 143 (InGaZn) 3.82 0.07 -0.03", "O 158 (In2Zn) 3.86 0.00 0.19", "O 82 (GaZn3) 3.87 0.05 -0.14", "Ga 47 (4 O) 3.94 0.18 0.02", "In 10 (5 O) 3.96 0.18 0.00"]}, "initial-state_shifts_in_r²SCAN_of_the_cell's_95_O": {"mean_change_from_the_perfect_film_of_the_16_within_4_Å_eV": -0.03, "greatest_eV": {"here": 0.95, "at_the_same_sites_in_the_perfect_film": 0.86}, "number_over_+0.8_eV": {"here": 3, "at_the_same_sites_in_the_perfect_film": 2}}, "mean_seconds_for_one_hole_on_16_vCPUs,_with_the_last_two_starting_from_r²SCAN's_orbitals": {"the start in PBEsol": 304, "r²SCAN": 538, "LAK": 641, "HSE06": 2944}, "run_times": ["r²SCAN ground state, with core levels and field gradients, in VASP, 2 runs (168 to 169 atoms): 744 to 884 s each on 16 vCPUs (AMD EPYC).", "single points with a core hole in r²SCAN, then LAK, then HSE06, in VASP, 3 runs (169 atoms): 3,796 to 4,869 s each on 16 vCPUs (AMD EPYC, Intel Xeon).", "LAK ground state, with core levels and field gradients, in VASP (169 atoms): 1,156 s on 16 vCPUs (AMD EPYC).", "HSE06 ground state, with core levels and field gradients, in VASP (169 atoms): 3,114 s on 16 vCPUs (AMD EPYC)."]}